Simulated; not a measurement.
{"formula": "Cu2GaAlTe4", "space_group": "I-42m", "property": "surface energy and band edges", "of": {"face": "(0 0 1)", "termination": "half a plane of Cu, with 2 Te at 1.43 Å beneath it as cut"}, "method": {"name": "r²SCAN+rVV10 on a slab, with HSE06 for the band edges that are marked so", "program": "dft", "known_error": "In our tests on ten faces, ionisation energies were on average 0.4 eV off in HSE06 and 0.8 in r²SCAN, and up to 1.1 and 1.7 too low (MgO), and seven faces' affinities 0.3 and 0.4 eV off on average, and up to 0.9 and 1.2; the surface energy is untested."}, "notes": ["The cut leaves half of one plane on each side, and a face that ends in a whole plane can have very different values.", "The cut breaks 11.2 Cu–Te (2.55 Å) bonds per nm², for the two new faces together.", "The slab is bare and stoichiometric. A learned potential (PET-OMat) chose its cut and starting positions, from which r²SCAN+rVV10 relaxed it, with its middle held. A reconstruction may have been missed.", "The remaining notes are on the crystal's structure and ground state.", "r²SCAN+rVV10 puts Cu's and Ag's filled d levels too high, so such a compound's gap is typically 0.6 to 1.1 eV too narrow, and can close.", "With spin–orbit coupling a gap in r²SCAN+rVV10 is usually too narrow, so it needn't be nearer the real one than the gap without."], "caution": "Some of these results are doubtful; see the notes after them.", "structure": {"cell": {"a": 5.981, "c": 12.055}, "sites": [["Cu", "4d", 0, 0.5, 0.25], ["Ga", "2a", 0, 0, 0], ["Al", "2b", 0, 0, 0.5], ["Te", "8i", 0.2496, 0.2496, 0.3683]], "relaxed_in": "r²SCAN+rVV10", "starting_structure": "a calculated one from the Alexandria database", "slab": {"atoms": 32, "thickness_A": 24.1, "surface_cell": {"a": 5.98, "b": 5.98, "gamma": 90.0}}}, "values": {"surface_energy_J_per_m2": 0.49, "ionisation_energy_eV": 4.53, "electron_affinity_eV": 4.01, "ionisation_energy_hse06_eV": 4.87, "electron_affinity_hse06_eV": 3.8, "gap_at_face_eV": 0.52, "tensile_surface_stress_averaged_over_directions_N_per_m": 0.0, "outer_atoms_move_out_from_slab_middle_A": {"Cu": -1.25}}, "ground_state": {"method": "r²SCAN+rVV10", "program": "dft", "energy_above_hull_meV_per_atom": 9, "magnetic_order": "none"}, "notes_on_the_results": {"notes": ["Relaxing moves Cu atoms by up to 1.3 Å, so the values are of a face that has rearranged, and may no longer end as it was cut.", "The values leave out spin–orbit coupling, which takes the crystal's gap from 0.52 to 0.36 eV, and can move both band edges."]}, "run_times": {"this_property": ["The learned potential PET-OMat, first guess at the structure, which DFT may not use (8 atoms): 11 s on 4 vCPUs (Intel Xeon).", "The learned potential PET-OMat, screening and relaxations of candidate slabs, 4 runs (at most 128 atoms): from 49 s (1 face) to 6.0 min (13 faces) on 16 vCPUs (AMD EPYC), summing to 8.9 min.", "r²SCAN+rVV10 relaxation in a fixed cell, 12 runs (cell with vacuum): from 17 s (32 atoms, 16 k-points, 2 steps) to 6.0 min (64 atoms, 21 k-points, 6 steps) on 16 vCPUs, summing to 24 min.", "r²SCAN+rVV10 single point, 30 runs: from 11 s (8 atoms, 1,024 k-points) to 9.1 min (64 atoms, 50 k-points, cell with vacuum) on 16 vCPUs, summing to 57 min.", "r²SCAN+rVV10 single point, 5 runs: from 13 s (8 atoms, 128 k-points) to 37 s (8 atoms, 165 k-points) on 4 vCPUs (Intel Xeon), summing to 2.2 min.", "r²SCAN+rVV10 single point with band energies, 3 runs (cell with vacuum): from 45 s (32 atoms, 25 k-points, bands at 28 k-points) to 7.7 min (96 atoms, 9 k-points, bands at 14 k-points) on 16 vCPUs (Intel Xeon), summing to 13 min.", "r²SCAN+rVV10 single point with band energies, 2 runs (8 atoms, bands at 1 k-point): 7 s (75 k-points) and 17 s (5×5×5 k-mesh) on 4 vCPUs (Intel Xeon).", "HSE06 single point with band energies (8 atoms, 75 k-points, bands at 2 k-points): 35 s on 16 vCPUs (AMD EPYC).", "HSE06 single point, 5 runs (cell with vacuum): from 79 s (24 atoms, 9 k-points) to 16 min (48 atoms, 8 k-points) on 16 vCPUs (Intel Xeon), summing to 45 min.", "Together these used 39 vCPU-hours.", "These runs were for 7 cuts of its faces together."]}}